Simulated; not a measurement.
{"formula": "BaIrZn3", "space_group": "Pm-3m", "property": "electric field gradients and quadrupole couplings", "method": {"name": "r²SCAN", "program": "dft", "known_error": "In our tests on 74 crystals, 83 quadrupole couplings of various elements lay typically 10% from the measured ones, and within 25% four times in five, though small ones can be far off."}, "notes": ["The gradients are for atoms at rest. Vzz is the tensor's principal value of largest size. A coupling is the size of eQVzz/h, for the isotope's tabulated quadrupole moment Q (Stone, IAEA, INDC(NDS)-0833, 2021).", "Spin–orbit coupling is left out, which can move the gradients at and beside Ir. In our tests it moved some heavy elements' by next to nothing, and Bi's in Bi₂Se₃ by over half."], "values": {"sites": {"Ba": {"Vzz_1e21_V_per_m2": 0.0}, "Ir": {"Vzz_1e21_V_per_m2": 0.0}, "Zn": {"Vzz_1e21_V_per_m2": -13.9, "asymmetry": 0.0, "Vzz_axis": "along ⟨100⟩ (towards a neighbouring Ir)", "isotope": "67Zn", "quadrupole_coupling_size_MHz": 41.1, "highest_NQR_line_MHz": 12.3}}}, "structure": {"cell": {"a": 4.87}, "sites": [["Ba", "1a", 0, 0, 0], ["Ir", "1b", 0.5, 0.5, 0.5], ["Zn", "3c", 0, 0.5, 0.5]], "relaxed_in": "r²SCAN", "starting_structure": "a calculated one from the Open Quantum Materials Database"}, "ground_state": {"method": "r²SCAN", "program": "dft", "energy_above_hull_meV_per_atom": 0, "magnetic_order": "none"}, "notes_on_the_results": {"notes": ["Among the atoms of Zn, Vzz lies along 3 different directions."]}, "run_times": {"this_property": ["r²SCAN single point with electric field gradients, 2 runs (5 atoms): 19 s (13×13×13 k-mesh) and 21 s (3,456 k-points) on 4 vCPUs (Intel Xeon)."]}}